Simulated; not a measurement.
{"formula": "Bi2CoMnO6", "space_group": "C2/c", "property": "phonon spectrum", "method": {"name": "harmonic phonons by finite displacements in r²SCAN+U", "program": "The DFT code for the forces and phonopy 4.13 for the interpolation, with our own scripts for the force constants and sums", "known_error": "In our tests of r²SCAN on magnetic insulators, mostly with a U, the highest optical frequency at Γ, without any longitudinal shift, was typically 1% from the measured one and at worst 35% (17 crystals), and the entropy, which lacks the spins' part, up to 22% too low (4)."}, "notes": ["The force constants are from frozen waves at 6 distinct wavevectors, on a superlattice that is at least 10 Å across.", "The LO–TO splitting is from Born charges and ε∞ found by perturbation theory with PBEsol+U, on the crystal as relaxed in PBEsol+U, with a U of 3.32 eV on Co and 3.9 eV on Mn, so the longitudinal modes and the highest frequency are less sure than the rest.", "The sums over the modes are given whether or not the crystal survives to each temperature, and leave out anharmonicity, thermal expansion and the spins' part.", "An instability between the calculated wavevectors could be missed, as could a weak one to a uniform strain.", "The Debye temperature is that of a Debye spectrum with the same mean frequency, and can lie far from the usual one, which rests on the sound waves.", "The dispersion's lines are in the reciprocal axes of the conventional cell, and run from Γ up to the wave that doubles the primitive cell. A point with * is interpolated, which is least sure for the lowest branches, and can make a real mode imaginary. At ζ = 0 the longitudinal modes have their shift for that direction.", "Wavevectors q are in the reciprocal axes of the conventional cell.", "The vibrations are calculated without spin–orbit coupling, which can shift them with such heavy atoms.", "The remaining notes are on the crystal's structure and ground state.", "In our tests on oxides, the gap in r²SCAN with a U missed measured ones by 0.5 eV on average, and was about as often too wide as too narrow.", "r²SCAN+U can choose the wrong magnetic order, or give one to a crystal that really has none."], "values": {"has_imaginary_modes": false, "highest_frequency_cm-1": 629, "optical_frequencies_at_gamma_cm-1": [64, 64, 71, 75, 88, 90, 92, 97, 101, 103, 110, 140, 147, 179, 198, 206, 212, 220, 222, 226, 237, 251, 265, 277, 278, 284, 291, 312, 313, 329, 343, 356, 359, 368, 378, 394, 395, 401, 403, 417, 418, 446, 447, 453, 453, 465, 477, 481, 500, 514, 534, 537, 543, 554, 612, 615, 626], "frequencies_at_zone_boundary_cm-1": {"q = (0, 0, 1/2)": [44, 44, 46, 46, 75, 75, 84, 84, 86, 86, 98, 98, 107, 107, 169, 169, 180, 180, 194, 194, 220, 220, 243, 243, 260, 260, 277, 277, 305, 305, 314, 314, 331, 331, 353, 353, 379, 379, 399, 399, 406, 406, 425, 425, 447, 447, 461, 461, 479, 479, 501, 501, 526, 526, 546, 546, 613, 613, 624, 624], "q = (1/2, 1/2, 0)": [52, 65, 66, 69, 74, 80, 83, 90, 92, 96, 113, 115, 143, 152, 173, 180, 184, 188, 200, 202, 213, 215, 217, 222, 237, 253, 255, 278, 286, 297, 300, 323, 329, 350, 363, 383, 388, 395, 401, 405, 408, 428, 431, 436, 449, 453, 469, 475, 482, 490, 504, 511, 522, 531, 539, 553, 591, 593, 608, 619], "q = (1/2, 1/2, 1/2)": [53, 62, 68, 72, 74, 83, 84, 87, 89, 91, 100, 127, 144, 146, 162, 174, 187, 191, 196, 203, 212, 216, 224, 231, 235, 255, 263, 280, 290, 295, 297, 322, 335, 348, 362, 385, 386, 396, 398, 407, 410, 416, 425, 434, 449, 456, 460, 477, 485, 498, 505, 509, 524, 534, 534, 561, 561, 601, 610, 629], "q = (1, 0, 0)": [56, 62, 64, 67, 68, 70, 83, 88, 94, 96, 97, 116, 120, 134, 140, 165, 171, 195, 197, 209, 210, 223, 233, 242, 264, 267, 269, 277, 292, 295, 321, 328, 334, 337, 345, 357, 385, 385, 403, 406, 413, 424, 429, 439, 448, 459, 473, 479, 493, 502, 512, 514, 519, 519, 527, 553, 563, 605, 610, 622], "q = (1, 0, 1/2)": [64, 64, 68, 68, 70, 70, 91, 91, 95, 95, 103, 103, 117, 117, 161, 161, 179, 179, 201, 201, 223, 223, 236, 236, 252, 252, 273, 273, 296, 296, 323, 323, 340, 340, 350, 350, 390, 390, 407, 407, 418, 418, 431, 431, 453, 453, 477, 477, 494, 494, 511, 511, 524, 524, 544, 544, 588, 588, 612, 612]}, "dispersion_cm-1": {"(ζ, 0, 0)": {"ζ = 0": [0, 0, 0, 64, 64, 75, 77, 88, 92, 97, 101, 103, 110, 111, 147, 162, 179, 198, 206, 212, 220, 222, 226, 243, 265, 277, 278, 282, 291, 295, 313, 313, 329, 343, 356, 359, 368, 378, 394, 395, 403, 415, 417, 428, 447, 453, 453, 465, 466, 477, 488, 500, 514, 537, 543, 554, 582, 612, 615, 626], "ζ = 1/2*": [38, 42, 62, 63, 71, 71, 83, 91, 95, 99, 99, 107, 115, 117, 152, 171, 173, 183, 204, 205, 213, 219, 236, 246, 261, 268, 273, 285, 288, 296, 314, 317, 336, 340, 346, 358, 380, 383, 397, 397, 416, 421, 424, 435, 447, 453, 469, 469, 478, 484, 498, 501, 513, 535, 537, 547, 594, 605, 610, 620], "ζ = 1": [56, 62, 64, 67, 68, 70, 83, 88, 94, 96, 97, 116, 120, 134, 140, 165, 171, 195, 197, 209, 210, 223, 233, 242, 264, 267, 269, 277, 292, 295, 321, 328, 334, 337, 345, 357, 385, 385, 403, 406, 413, 424, 429, 439, 448, 459, 473, 479, 493, 502, 512, 514, 519, 519, 527, 553, 563, 605, 610, 622]}, "(0, ζ, 0)": {"ζ = 0": [0, 0, 0, 64, 71, 71, 75, 90, 90, 97, 101, 103, 110, 127, 140, 147, 182, 198, 206, 212, 222, 226, 233, 237, 251, 265, 277, 284, 287, 306, 312, 313, 336, 343, 356, 359, 368, 382, 394, 401, 402, 417, 418, 420, 446, 447, 453, 457, 465, 481, 500, 514, 531, 534, 537, 543, 577, 612, 615, 626], "ζ = 1/2*": [58, 61, 66, 73, 73, 76, 80, 85, 90, 106, 107, 112, 140, 156, 171, 181, 181, 194, 195, 207, 209, 217, 223, 227, 241, 248, 256, 276, 286, 293, 318, 324, 325, 326, 372, 374, 390, 394, 402, 412, 416, 421, 425, 433, 448, 462, 470, 478, 480, 485, 505, 512, 517, 535, 544, 561, 577, 597, 601, 625], "ζ = 1": [56, 62, 64, 67, 68, 70, 83, 88, 94, 96, 97, 116, 120, 134, 140, 165, 171, 195, 197, 209, 210, 223, 233, 242, 264, 267, 269, 277, 292, 295, 321, 328, 334, 337, 345, 357, 385, 385, 403, 406, 413, 424, 429, 439, 448, 459, 473, 479, 493, 502, 512, 514, 519, 519, 527, 553, 563, 605, 610, 622]}, "(0, 0, ζ)": {"ζ = 0": [0, 0, 0, 64, 64, 73, 75, 88, 92, 94, 97, 101, 103, 110, 147, 167, 179, 198, 207, 212, 220, 222, 226, 248, 265, 275, 277, 278, 291, 297, 313, 316, 329, 343, 356, 359, 368, 378, 394, 395, 403, 408, 417, 440, 447, 453, 453, 465, 470, 477, 496, 500, 514, 537, 537, 554, 589, 612, 615, 626], "ζ = 1/4*": [24, 24, 48, 58, 59, 77, 81, 81, 89, 90, 99, 100, 106, 109, 157, 167, 180, 191, 196, 208, 219, 221, 232, 249, 263, 266, 277, 277, 297, 304, 313, 314, 329, 340, 351, 357, 374, 380, 395, 399, 403, 408, 417, 438, 442, 451, 456, 463, 476, 478, 499, 501, 518, 533, 539, 553, 600, 612, 617, 628], "ζ = 1/2": [44, 44, 46, 46, 75, 75, 84, 84, 86, 86, 98, 98, 107, 107, 169, 169, 180, 180, 194, 194, 220, 220, 243, 243, 260, 260, 277, 277, 305, 305, 314, 314, 331, 331, 353, 353, 379, 379, 399, 399, 406, 406, 425, 425, 447, 447, 461, 461, 479, 479, 501, 501, 526, 526, 546, 546, 613, 613, 624, 624]}}, "density_of_states": {"bin_width_cm-1": 40, "percent_of_modes": [0, 10, 11, 4, 6, 9, 7, 6, 6, 6, 9, 7, 7, 6, 2, 5]}, "mean_frequency_cm-1": 309, "mean_frequency_by_element_cm-1": {"Bi": 99, "Co": 206, "Mn": 333, "O": 392}, "debye_temperature_of_the_mean_frequency_K": 593, "widest_gap_cm-1": 0, "zero_point_energy_meV_per_atom": 57.5, "vibrational_free_energy_meV_per_atom": {"50 K": 57, "100 K": 55, "200 K": 43, "298 K": 24, "600 K": -74, "1000 K": -260}, "vibrational_entropy_J_per_K_mol_atoms": {"50 K": 2.2, "100 K": 6.6, "200 K": 15.4, "298 K": 22.8, "600 K": 38.3, "1000 K": 50.6}, "isochoric_heat_capacity_J_per_K_mol_atoms": {"50 K": 4.1, "100 K": 9.1, "200 K": 16.5, "298 K": 20.2, "600 K": 23.5, "1000 K": 24.4}, "isochoric_specific_heat_at_298_K_J_per_g_K": 0.321, "mean_on_site_force_constant_N_per_m": {"Bi": 176, "Co": 162, "Mn": 419, "O": 163}, "rms_displacement_along_one_axis_at_298_K_Å": {"Bi": 0.078, "Co": 0.071, "Mn": 0.059, "O": 0.087}, "rms_displacement_along_one_axis_at_0_K_Å": {"Bi": 0.032, "Co": 0.04, "Mn": 0.035, "O": 0.058}, "rms_displacement_by_axis_at_298_K_Å": {"Bi": {"a": 0.08, "b": 0.078, "c": 0.077}, "Co": {"a": 0.07, "b": 0.072, "c": 0.071}, "Mn": {"a": 0.06, "b": 0.059, "c": 0.058}, "O": {"a": 0.089, "b": 0.085, "c": 0.087}}}, "structure": {"cell": {"a": 9.548, "b": 5.445, "c": 9.645, "beta": 107.98}, "sites": [["Bi", "8f", 0.1328, 0.2183, 0.6251], ["Co", "4e", 0, 0.2428, 0.25], ["Mn", "4c", 0.25, 0.25, 0], ["O", "8f", 0.0921, 0.1922, 0.0808], ["O", "8f", 0.1522, 0.0412, 0.8413], ["O", "8f", 0.1617, 0.4628, 0.3879]], "relaxed_in": "r²SCAN+U (U = 2.3 eV on Co and 1.7 eV on Mn)", "starting_structure": "a calculated one from the Materials Project"}, "ground_state": {"method": "r²SCAN+U", "program": "dft", "energy_above_hull_meV_per_atom": 22, "magnetic_order": "ferromagnetic"}, "notes_on_the_results": {"notes": ["The optical frequencies at Γ are without the shift of the longitudinal modes, which takes none above the highest.", "The zone's boundary is listed only where a wave doubles the cell. The softest mode there has 83% of its kinetic energy on Bi, and moves the atoms mostly along a. Bi moves furthest.", "The spectrum has no gap wider than 6 cm⁻¹.", "The forces are those of its calculated ferromagnetic order at 0 K.", "The remaining notes are on the crystal's structure and ground state.", "The crystal's relaxation began in space group C2 with 20 atoms in the primitive cell, and ended within 0.03 Å of the higher symmetry of space group C2/c."]}, "run_times": {"this_property": ["r²SCAN+U single point, 145 runs (spin-polarised): from 17 s (20 atoms, 120 k-points) to 5.1 min (40 atoms, 60 k-points) on 16 vCPUs (AMD EPYC), summing to 5.8 h.", "PBEsol+U single point, 5 runs (20 atoms, spin-polarised): from 7 s (24 k-points, light settings) to 4.1 min (192 k-points) on 4 vCPUs, summing to 5.2 min.", "PBEsol+U search for the lowest filling of the orbitals, 2 runs (20 atoms, 15 k-points, spin-polarised, light settings): 12 s to 1.8 min each on 4 vCPUs (Intel Xeon).", "PBEsol+U relaxation (20 atoms, 81 k-points, spin-polarised, 7 steps): 48 s on 4 vCPUs (AMD EPYC 9R45).", "PBEsol+U single point with band energies (20 atoms, 192 k-points, bands at 162 k-points, spin-polarised): 4 s on one H100 GPU.", "PBEsol+U single point with band energies, 2 runs (20 atoms, 192 k-points, spin-polarised): 25 s (bands at 15 k-points) and 56 s (bands at 43 k-points) on 4 vCPUs.", "PBEsol+U DFPT permittivity and Born charges with their ground state (20 atoms, 96 k-points, 640-point k-mesh for the field's response in a reduced basis, spin-polarised): 10 min on one H100 GPU.", "phonopy, phonon spectrum and thermal properties from given force constants (20 atoms): 13 s on 4 vCPUs (AMD EPYC).", "phonopy, phonon density of states from given force constants (20 atoms): 9 s on 4 vCPUs (AMD EPYC).", "phonopy, phonon dispersion from given force constants (20 atoms): 4 s on 4 vCPUs (AMD EPYC).", "Together these used 93 vCPU-hours and 11 min of an H100."]}}